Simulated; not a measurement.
{"formula": "KBe2B3O7", "space_group": "C2/c", "property": "elastic stiffness", "method": {"name": "r²SCAN, from the stresses under strains of about 1% with the atoms relaxed, at 0 K", "program": "dft", "known_error": "In our tests of r²SCAN on semiconductors and insulators without moments, the bulk modulus was typically 6% from the measured one (167 crystals), and the shear modulus 4%, mostly too high (57)."}, "notes": ["The constants are the independent ones, in Voigt's notation, with x along a and y in the plane of a and b.", "The first three moduli are a polycrystal's, as Hill's means of Reuss's and Voigt's bounds, and they give the sound speeds and the Debye temperature. The hydrostatic bulk modulus is a single crystal's, in the limit of zero pressure. The minimum conductivity is Cahill's estimate of what vibrations alone would carry in the same solid fully disordered, at high temperature, and isn't the crystal's.", "An elastically stable crystal can still have unstable vibrations.", "The remaining notes are on the crystal's structure and ground state.", "The gap in r²SCAN is typically 20 to 30% too narrow, by our tests."], "caution": "Some of these results are doubtful; see the notes after them.", "structure": {"cell": {"a": 10.395, "b": 8.984, "c": 6.531, "beta": 114.71}, "sites": [["K", "4e", 0, 0.1777, 0.25], ["Be", "8f", 0.1545, 0.2097, 0.843], ["B", "4e", 0, 0.5502, 0.25], ["B", "8f", 0.2485, 0.0193, 0.1836], ["O", "4e", 0, 0.7024, 0.25], ["O", "8f", 0.1142, 0.4661, 0.2643], ["O", "8f", 0.1502, 0.0705, 0.6969], ["O", "8f", 0.2211, 0.1658, 0.1174]], "relaxed_in": "r²SCAN", "starting_structure": "a measured one from the Crystallography Open Database"}, "values": {"bulk_modulus_GPa": 59.6, "shear_modulus_GPa": 40.9, "young_modulus_GPa": 99.8, "poisson_ratio": 0.22, "elastically_stable": true, "elastic_constants_GPa": {"C11": 183, "C12": 38.4, "C13": 23.1, "C22": 205, "C23": 44.0, "C33": 55.2, "C44": 34.8, "C55": 26.4, "C66": 67.6, "C15": 12.5, "C25": -12.3, "C35": 8.6, "C46": -3.6}, "density_g_per_cm3": 2.42, "hydrostatic_bulk_modulus_GPa": 46.6, "bulk_modulus_bounds_GPa": [46.6, 72.7], "shear_modulus_bounds_GPa": [33.5, 48.3], "universal_anisotropy_index": 2.8, "bulk_over_shear_modulus": 1.46, "young_moduli_along_x_y_z_GPa": [165, 151, 40.4], "linear_compressibilities_along_x_y_z_per_TPa": [3.76, -0.11, 17.8], "longitudinal_sound_speed_km_per_s": 6.87, "transverse_sound_speed_km_per_s": 4.11, "mean_sound_speed_km_per_s": 4.55, "debye_temperature_K": 616, "minimum_lattice_thermal_conductivity_W_per_m_K": 1.7}, "ground_state": {"method": "r²SCAN", "program": "dft", "energy_above_hull_meV_per_atom": 8, "magnetic_order": "none"}, "notes_on_the_results": {"notes": ["The crystal is so anisotropic that its polycrystal's moduli are only a rough guide."]}, "run_times": {"this_property": ["r²SCAN relaxation in a fixed cell for the elastic constants, 9 runs (26 atoms, 75 k-points): from 9 s (2 steps) to 26 s (5 steps) on 16 vCPUs (AMD EPYC), summing to 2.9 min."]}}